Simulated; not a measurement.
{"formula": "Sr2BN2I", "space_group": "P2_1/m", "property": "refractive index and optical absorption", "method": {"name": "r²SCAN by independent particles, moved to HSE06's gap, without excitons, local fields, phonons or spin–orbit coupling", "program": "dft", "known_error": "In our tests on 54 crystals with direct gaps over 1.2 eV, it missed the refractive index measured below the gap by 3% on average, while Abbe numbers were about a quarter too high, and absorption near the edge was often only half the measured."}, "notes": ["If p, d or f levels of I form a band edge, spin–orbit coupling mixes them, which can brighten a weak or forbidden transition, though not one that parity forbids.", "The onsets share the error of HSE06's gap. In our tests on 150 semiconductors to which it gave 1 to 4 eV, HSE06 missed the measured gap by 0.3 eV on average, and was up to about 1 eV too narrow in ionic ones.", "The remaining notes are on the crystal's structure and ground state.", "The gap in r²SCAN is typically 20 to 30% too narrow, by our tests."], "values": {"refractive_index_at_long_wavelengths": 1.9, "electronic_permittivity": 3.62, "refractive_index_at_589_nm": 1.95, "refractive_index_at_589_nm_by_polarisation": {"along b": 1.91, "at 5° from c": 1.95, "nearly perpendicular to the bc plane": 2.0}, "birefringence_at_long_wavelengths": 0.077, "birefringence_at_589_nm": 0.086, "abbe_number": 26, "onset_of_direct_absorption_at_1_per_μm_eV": 4.53, "onset_above_band_gap_eV": 0.89, "onset_of_direct_absorption_at_10_per_μm_eV": 5.07, "direct_absorption_at_589_nm_per_μm": 0, "efficiency_of_an_ideal_solar_cell_0.5_μm_thick_by_direct_absorption_percent": 0.0}, "structure": {"cell": {"a": 10.323, "b": 4.225, "c": 13.294, "beta": 91.24}, "sites": [["Sr", "2e", 0.0756, 0.25, 0.4038], ["Sr", "2e", 0.1944, 0.25, 0.8842], ["Sr", "2e", 0.6044, 0.25, 0.3259], ["Sr", "2e", 0.6483, 0.25, 0.8699], ["B", "2e", 0.1613, 0.25, 0.6474], ["B", "2e", 0.5836, 0.25, 0.1043], ["N", "2e", 0.053, 0.25, 0.5904], ["N", "2e", 0.2694, 0.25, 0.7056], ["N", "2e", 0.4776, 0.25, 0.1606], ["N", "2e", 0.6955, 0.25, 0.0549], ["I", "2e", 0.0792, 0.25, 0.1419], ["I", "2e", 0.6529, 0.25, 0.5966]], "relaxed_in": "r²SCAN", "starting_structure": "a measured one from the Crystallography Open Database"}, "ground_state": {"method": "r²SCAN", "program": "dft", "energy_above_hull_meV_per_atom": 0, "magnetic_order": "none"}, "notes_on_the_results": {"notes": ["Every transition is moved up by 0.62 eV, which makes the least direct gap 3.79 eV, as in HSE06. The band gap in HSE06 is 3.64 eV, and without phonons nothing is absorbed between the two.", "The transition across r²SCAN's least direct gap, at Γ, is forbidden or nearly so: its Kane energy 2|p|²/m is under 0.01 eV. The first transition at that point whose mean Kane energy is 1 eV or more lies 1.26 eV higher.", "Direct absorption that is under 1 per μm, but can still matter in a thick piece, begins at the least direct gap of 3.79 eV.", "The polarisations' onsets lie close together: their spread, from where one reaches 1 per μm to where all do, is 0.06 eV.", "Up to 11 eV, the mean ε₂, smoothed by 0.1 eV, has peaks of 6.2 at 7.0 eV and 5.8 at 8.1 eV."]}, "run_times": {"this_property": ["HSE06 single point with band energies (24 atoms, 12 k-points, bands at 4 k-points): 33 s on 32 vCPUs (AMD EPYC).", "r²SCAN single point with independent-particle optics, 2 runs (24 atoms, 30 k-points): 45 s (1 k-point for the optics, 88 empty bands) and 13 min (146 empty bands, k·p interpolation between the k-points) on 4 vCPUs (AMD EPYC).", "Together these used 72 vCPU-minutes."]}}